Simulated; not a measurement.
{"material": "amorphous La₀.₇Lu₀.₃O₁.₀₉N₀.₂₇ on 4H-SiC", "family": "amorphous insulators on GaN and silicon carbide", "design": {"channel": "4H-SiC", "host": "La", "guest": "Lu", "share": 0.3, "nitrogen": 0.2}, "what": "one cell of amorphous La₀.₇Lu₀.₃O₁.₀₉N₀.₂₇", "formula": "La28Lu12N10O45", "method": "Quenched from the melt with the learned potential PET-MAD, which also gave the vibrations, and relaxed with its cell in r²SCAN (our DFT code). The gap with vibrations is from one snapshot, so its difference from the gap at rest is noisy. A gap is at Γ. It passes over one filled level for every 20 anions, and up to as many empty ones that are spread over fewer than ten atoms. The optical permittivity is from r²SCAN in VASP.", "check_against_measurements": {"summary": "Barriers for holes were compared with 18 photoemission values from three groups, mostly of simple oxides on GaN. A change of insulator within one group's values was 0.63 eV off, against 1.03 eV for predicting no change, but among the metal oxides alone it was hardly better than predicting no change. Barriers for electrons failed the same check (1.6 eV off, no better than no change), and oxynitrides, the interface's own dipole and the other properties are unchecked.", "properties": {"barrier for holes": {"bar": "missed, with an error in a change of 0.63 eV, where 0.5 was allowed and predicting no change gives 1.03", "least_change_taken_as_resolved": "0.65 eV"}}, "failed": {"barrier for electrons": "an error in a change of 1.63 eV, against a bar of 0.50 and 1.60 for predicting no change"}}, "known_limit": "Against 12 measured cases on GaN and SiC, ten of this method's conduction edges were within about 0.8 eV, as often high as low. MgO's was about 3 eV too low, and that of an oxide of Al and Ti 1.5 eV too high. So a change in the barrier for electrons between insulators was no better than predicting none.", "caveats": ["By our own rule, a cell is partly crystallised if its cations' strongest Bragg peak is over half a perfect crystal's. Glassy ones have 0.15 to 0.4 of it, and some lie between.", "The hybrid's gaps of these glasses can miss those of real films by about 2 eV either way. Silica's is 9.9 eV against a measured 8.9 (Afanas'ev and Stesmans, 2000), and MgO's barriers on GaN are 2.3 eV for holes and 0.1 for electrons, against a measured 1.2 and 2.8 (Supardan and colleagues, 2019)."], "quench_ps": 14.4, "partly_crystallised": false, "density_g_cm3": 6.895, "optical_permittivity_zz": 4.655, "gap_ev": {"r2scan": 2.525, "hse06": 3.29, "dielectric_dependent_pbe0": 3.751, "dielectric_dependent_pbe0_with_vibrations": 3.691}, "cations": {"La": {"anions_around": 5.857, "median_bond_angstrom": 2.468}, "Lu": {"anions_around": 5.25, "median_bond_angstrom": 2.21}}, "largest_force_left_ev_angstrom": 0.046, "structure_from_learned_potential": {"lattice_angstrom": [[11.785, 0.0, 0.0], [0.0, 11.785, 0.0], [0.0, 0.0, 11.785]], "sites_fractional": [["La", 0.2667, 0.6848, 0.8748], ["La", 0.0977, 0.2713, 0.4664], ["O", 0.2684, 0.2063, 0.5307], ["La", 0.6135, 0.9153, 0.7047], ["O", 0.2109, 0.0531, 0.9702], ["N", 0.0718, 0.603, 0.3445], ["O", 0.7506, 0.0643, 0.4567], ["La", 0.1802, 0.6995, 0.196], ["O", 0.8119, 0.3371, 0.8973], ["Lu", 0.1745, 0.424, 0.9424], ["N", 0.6773, 0.5983, 0.8257], ["O", 0.8414, 0.8194, 0.9919], ["La", 0.13, 0.9322, 0.5306], ["Lu", 0.1695, 0.134, 0.8175], ["O", 0.5322, 0.1395, 0.9469], ["O", 0.1076, 0.7978, 0.9707], ["O", 0.5429, 0.9028, 0.2195], ["N", 0.3846, 0.5851, 0.5378], ["O", 0.0085, 0.0822, 0.4633], ["Lu", 0.4358, 0.2987, 0.9256], ["La", 0.6673, 0.8989, 0.3743], ["O", 0.9908, 0.7973, 0.5388], ["La", 0.1676, 0.2498, 0.1774], ["O", 0.2979, 0.875, 0.1667], ["La", 0.0732, 0.6413, 0.6408], ["O", 0.3413, 0.1825, 0.7877], ["Lu", 0.2311, 0.5328, 0.4198], ["O", 0.6699, 0.5139, 0.5473], ["O", 0.0372, 0.362, 0.0518], ["Lu", 0.9794, 0.6792, 0.9527], ["La", 0.4041, 0.9892, 0.929], ["La", 0.3674, 0.9856, 0.3189], ["La", 0.9481, 0.3899, 0.753], ["La", 0.8438, 0.4396, 0.474], ["N", 0.7737, 0.4807, 0.1299], ["O", 0.4684, 0.3222, 0.5786], ["O", 0.4164, 0.9409, 0.7396], ["La", 0.6831, 0.1907, 0.8332], ["O", 0.5746, 0.6585, 0.0742], ["O", 0.8432, 0.0848, 0.9186], ["O", 0.483, 0.1336, 0.4109], ["La", 0.1187, 0.9618, 0.1239], ["La", 0.8805, 0.0826, 0.6066], ["La", 0.3895, 0.4694, 0.1609], ["N", 0.8514, 0.2852, 0.6015], ["O", 0.3988, 0.7868, 0.9764], ["N", 0.1164, 0.3034, 0.8047], ["La", 0.2741, 0.3706, 0.6757], ["O", 0.5811, 0.3575, 0.8274], ["O", 0.6148, 0.1081, 0.6644], ["O", 0.3429, 0.4549, 0.843], ["O", 0.0653, 0.0271, 0.7094], ["O", 0.5471, 0.3814, 0.0564], ["La", 0.7275, 0.9785, 0.065], ["La", 0.526, 0.504, 0.6977], ["Lu", 0.6683, 0.3444, 0.1988], ["N", 0.3686, 0.6412, 0.2702], ["O", 0.2342, 0.5689, 0.0504], ["O", 0.8981, 0.5447, 0.6293], ["O", 0.2966, 0.3224, 0.0437], ["O", 0.2167, 0.7679, 0.6838], ["La", 0.6452, 0.2355, 0.5049], ["Lu", 0.5601, 0.7219, 0.9062], ["La", 0.9452, 0.7641, 0.353], ["La", 0.5398, 0.5974, 0.4114], ["Lu", 0.3992, 0.2986, 0.4095], ["O", 0.4477, 0.6863, 0.7671], ["O", 0.6051, 0.8965, 0.9041], ["O", 0.3292, 0.9239, 0.5056], ["O", 0.9929, 0.3041, 0.3075], ["N", 0.8075, 0.9295, 0.2391], ["O", 0.5236, 0.4009, 0.3149], ["O", 0.8062, 0.9138, 0.7017], ["O", 0.9628, 0.6604, 0.1345], ["La", 0.7569, 0.6871, 0.1471], ["La", 0.8738, 0.1248, 0.2985], ["La", 0.7767, 0.682, 0.6759], ["Lu", 0.3847, 0.7639, 0.6108], ["N", 0.1304, 0.4476, 0.5617], ["O", 0.9371, 0.7285, 0.7812], ["O", 0.5733, 0.7918, 0.5523], ["O", 0.0037, 0.1237, 0.1308], ["N", 0.2578, 0.3757, 0.3191], ["O", 0.7274, 0.7028, 0.3444], ["La", 0.4055, 0.0975, 0.6151], ["La", 0.9704, 0.4734, 0.2016], ["O", 0.2251, 0.089, 0.2574], ["La", 0.9434, 0.9155, 0.8427], ["Lu", 0.6848, 0.4592, 0.9545], ["Lu", 0.9024, 0.2291, 0.0216], ["Lu", 0.4454, 0.7668, 0.1523], ["O", 0.0832, 0.559, 0.8503], ["O", 0.0997, 0.867, 0.3082], ["O", 0.751, 0.3006, 0.3558], ["O", 0.7621, 0.193, 0.1305]]}, "structure_after_r2scan": {"lattice_angstrom": [[11.834, -0.229, 0.084], [-0.229, 11.835, -0.136], [0.084, -0.136, 11.784]], "sites_fractional": [["La", 0.2751, 0.6696, 0.8766], ["La", 0.095, 0.2794, 0.4678], ["O", 0.2623, 0.2036, 0.5295], ["La", 0.6112, 0.9145, 0.706], ["O", 0.1985, 0.045, 0.9583], ["N", 0.0712, 0.6045, 0.346], ["O", 0.7474, 0.0679, 0.4592], ["La", 0.1819, 0.6997, 0.1934], ["O", 0.8086, 0.3326, 0.899], ["Lu", 0.1676, 0.4196, 0.9455], ["N", 0.6843, 0.5946, 0.8329], ["O", 0.8592, 0.8254, 0.9912], ["La", 0.1288, 0.9525, 0.5049], ["Lu", 0.1639, 0.1368, 0.8124], ["O", 0.5054, 0.1362, 0.9486], ["O", 0.1259, 0.7875, 0.984], ["O", 0.5411, 0.8997, 0.2357], ["N", 0.3884, 0.583, 0.5377], ["O", 0.9999, 0.0909, 0.4546], ["Lu", 0.4257, 0.2968, 0.9228], ["La", 0.6722, 0.8946, 0.3791], ["O", 0.0031, 0.8052, 0.5364], ["La", 0.1619, 0.2506, 0.1819], ["O", 0.3052, 0.881, 0.1578], ["La", 0.0759, 0.6486, 0.6356], ["O", 0.3319, 0.1932, 0.7807], ["Lu", 0.2356, 0.537, 0.4176], ["O", 0.6687, 0.5171, 0.55], ["O", 0.0338, 0.3573, 0.0551], ["Lu", 0.9865, 0.6846, 0.9538], ["La", 0.3877, 0.9755, 0.9343], ["La", 0.3707, 0.9903, 0.3162], ["La", 0.9443, 0.3959, 0.7532], ["La", 0.8481, 0.4421, 0.47], ["N", 0.7702, 0.4799, 0.1341], ["O", 0.4683, 0.3246, 0.5803], ["O", 0.4173, 0.9437, 0.7409], ["La", 0.6701, 0.1813, 0.8521], ["O", 0.5773, 0.6619, 0.0808], ["O", 0.8474, 0.083, 0.9051], ["O", 0.4821, 0.1399, 0.4129], ["La", 0.1159, 0.9604, 0.1241], ["La", 0.8775, 0.089, 0.6071], ["La", 0.3881, 0.4692, 0.1626], ["N", 0.8581, 0.291, 0.5914], ["O", 0.4064, 0.7766, 0.9787], ["N", 0.1054, 0.3026, 0.8039], ["La", 0.2698, 0.3755, 0.6747], ["O", 0.5782, 0.3512, 0.8273], ["O", 0.618, 0.1098, 0.6713], ["O", 0.3412, 0.4579, 0.8441], ["O", 0.0642, 0.033, 0.6961], ["O", 0.5428, 0.377, 0.0561], ["La", 0.7443, 0.9707, 0.0655], ["La", 0.5294, 0.5013, 0.6997], ["Lu", 0.6627, 0.3412, 0.197], ["N", 0.3639, 0.6413, 0.2715], ["O", 0.2304, 0.5601, 0.0576], ["O", 0.8985, 0.5478, 0.6273], ["O", 0.2881, 0.3212, 0.0427], ["O", 0.2305, 0.7474, 0.7032], ["La", 0.6461, 0.2377, 0.5112], ["Lu", 0.5688, 0.7225, 0.9105], ["La", 0.9477, 0.7588, 0.3568], ["La", 0.5434, 0.5958, 0.413], ["Lu", 0.3984, 0.2998, 0.4126], ["O", 0.4678, 0.6924, 0.7613], ["O", 0.6146, 0.8971, 0.9066], ["O", 0.3278, 0.9273, 0.505], ["O", 0.9896, 0.309, 0.3082], ["N", 0.81, 0.9277, 0.2402], ["O", 0.5214, 0.4028, 0.3128], ["O", 0.8065, 0.9085, 0.6924], ["O", 0.9627, 0.6602, 0.1346], ["La", 0.7598, 0.6837, 0.149], ["La", 0.8681, 0.1318, 0.2997], ["La", 0.7783, 0.6809, 0.6794], ["Lu", 0.3877, 0.761, 0.6117], ["N", 0.1325, 0.4539, 0.5644], ["O", 0.9437, 0.7297, 0.7809], ["O", 0.5702, 0.7959, 0.547], ["O", 0.997, 0.1192, 0.1279], ["N", 0.259, 0.3768, 0.3227], ["O", 0.7338, 0.6985, 0.3472], ["La", 0.4032, 0.0995, 0.6175], ["La", 0.9654, 0.4738, 0.1985], ["O", 0.2278, 0.0906, 0.2507], ["La", 0.9465, 0.918, 0.8277], ["Lu", 0.6844, 0.4548, 0.954], ["Lu", 0.9033, 0.2242, 0.0156], ["Lu", 0.4471, 0.7661, 0.1568], ["O", 0.0821, 0.5561, 0.8545], ["O", 0.1024, 0.8704, 0.3095], ["O", 0.7447, 0.3018, 0.3533], ["O", 0.758, 0.1913, 0.1217]]}, "run_times": ["r²SCAN and HSE06 on the channel's crystal in our DFT code (8 atoms): 8 s on 16 vCPUs (Intel Xeon).", "melt, quench and vibrations of the glass with PET-MAD, 6 runs (95 atoms): 1,279 to 1,989 s each on 4 vCPUs (AMD EPYC).", "r²SCAN relaxation of the glass in our DFT code, 6 runs (95 atoms): 435 to 1,860 s each on 16 vCPUs (Intel Xeon).", "levels of the glass in our DFT code, once with HSE06 and twice with dielectric-dependent PBE0, 6 runs (95 atoms): 845 to 1,136 s each on 16 vCPUs (Intel Xeon).", "melt and quench of the insulator on the channel with PET-MAD, 10 runs (264 atoms): 1,135 to 1,459 s each on 16 vCPUs (AMD EPYC).", "r²SCAN relaxation of the stack in our DFT code, 10 runs (360 atoms): 376 to 1,543 s each on 16 vCPUs (Intel Xeon)."]}